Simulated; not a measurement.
{"formula": "KLiCu2Te2", "space_group": "C2/m", "property": "relaxed structure and formation energy", "method": {"name": "r²SCAN", "program": "dft", "known_error": "On compounds other than oxides and halides in our tests, it missed measured formation enthalpies by 0.06 eV per atom and volumes by 1.6% on average. Its competing phases and elements may have used any of our builds. Put on one zero, their energies agreed within 0.13 meV per atom in nine of ten, but about one magnetic run in fifty ended in another state."}, "notes": ["A learned potential took the relaxation's first steps, and DFT finished it. No distortion of lower symmetry was looked for, except any that an order of spins or orbitals brings, so the crystal may be unstable against one.", "The values with spin–orbit coupling rest on a further run, with no atom moved. All the others leave it out.", "The hull is built from a list of measured and predicted phases of these elements, in the same method. Most of those were relaxed by a learned potential and then loosely by DFT, which in a few left the potential's cell as it was.", "In our tests the cohesive energies of 22 transition metals missed by 0.4 eV per atom on average, and a compound carries its elements' errors in proportion.", "A label such as Cu1 counts that element's sites, in the structure's order.", "The formation energy is relative to bcc K, bcc Li, fcc Cu and trigonal Te.", "Our list of phases has no other structure of this formula, so none was compared.", "r²SCAN puts Cu's and Ag's filled d levels too high, so such a compound's gap is typically 0.6 to 1.1 eV too narrow, and can close."], "values": {"formation_energy_eV_per_atom": -0.662, "energy_above_hull_meV_per_atom": 28, "cohesive_energy_eV_per_atom": 3.12, "band_gap_eV": 0.74, "gap_is_direct": false, "least_direct_gap_eV": 0.77, "density_g_per_cm3": 4.85, "volume_Å3_per_atom": 24.43, "magnetic_order": "none", "formation_energy_with_spin_orbit_eV_per_atom": -0.656, "band_gap_with_spin_orbit_eV": 0.72, "least_direct_gap_with_spin_orbit_eV": 0.76, "dimensions_of_bonding": 3, "is_polar": false, "nearest_neighbours_Å": {"Cu–Cu": 2.52, "Li–Cu": 2.57, "Cu–Te": 2.59, "K–Te": 3.53}, "neighbours": {"K": "7 Te at 3.53 to 3.76 Å", "Li": "3 Cu (1 at 2.57 and 2 at 3.04 Å), 4 Te (1 at 2.74, 1 at 2.80 and 2 at 2.88 Å) and 2 Li at 2.95 Å [LiTe₄ tetrahedron, angles 96 to 117°]", "Cu1": "5 Cu (2 at 2.59, 1 at 2.64 and 2 at 3.00 Å), 3 Te (2 at 2.60 and 1 at 2.62 Å) and 2 Li at 3.04 Å", "Cu2": "5 Cu (1 at 2.52, 2 at 2.59 and 2 at 3.00 Å), 1 Li at 2.57 Å and 4 Te (1 at 2.59, 2 at 2.79 and 1 at 2.95 Å) [CuTe₄ tetrahedron, uneven bonds, angles 100 to 127°]", "Te1": "3 Cu (1 at 2.62 and 2 at 2.79 Å), 3 Li (1 at 2.80 and 2 at 2.88 Å) and 3 K (2 at 3.64 and 1 at 3.65 Å)", "Te2": "3 Cu (1 at 2.59 and 2 at 2.60 Å), 1 Li at 2.74 Å and 4 K (2 at 3.53 and 2 at 3.76 Å) [TeCu₃LiK₄ square antiprism]"}, "lowest_mixture_of_other_formulas": [{"formula": "KCu2Te2", "space_group": "I4/mmm", "share_of_atoms": 0.556, "formation_energy_eV_per_atom": -0.503, "structure_is_by_analogy": true}, {"formula": "Li2Te", "space_group": "Fm-3m", "share_of_atoms": 0.167, "formation_energy_eV_per_atom": -1.196, "structure_is_from": "the Materials Project"}, {"formula": "KLiTe", "space_group": "P4/nmm", "share_of_atoms": 0.167, "formation_energy_eV_per_atom": -1.268, "structure_is_from": "the Materials Project"}, {"formula": "Cu", "share_of_atoms": 0.111}], "energy_above_that_mixture_meV_per_atom": 28}, "structure": {"cell": {"a": 16.98, "b": 4.261, "c": 8.807, "beta": 113.05}, "sites": [["K", "4i", 0.1377, 0, 0.0441], ["Li", "4i", 0.3152, 0, 0.5426], ["Cu", "4i", 0.05, 0, 0.4172], ["Cu", "4i", 0.4225, 0, 0.4026], ["Te", "4i", 0.1925, 0, 0.6824], ["Te", "4i", 0.4819, 0, 0.7659]], "relaxed_in": "r²SCAN", "before_relaxation": {"source": "a calculated one, made by putting other elements into a structure from the Materials Project or the Crystallography Open Database and relaxing it with the learned potential PET-OMat", "space_group": "C2/m", "cell": {"a": 16.974, "b": 4.285, "c": 8.848, "beta": 112.71}, "sites": [["K", "4i", 0.1377, 0, 0.0431], ["Li", "4i", 0.3155, 0, 0.5418], ["Cu", "4i", 0.0502, 0, 0.4152], ["Cu", "4i", 0.4221, 0, 0.3971], ["Te", "4i", 0.1927, 0, 0.6819], ["Te", "4i", 0.4802, 0, 0.7689]]}}, "notes_on_the_results": {"notes": ["Through its 4 Te, Li shares a face with 1 Cu, edges with 2 Li and 2 Cu, and corners with 2 Li (Li–Te–Li 96°) and 6 Cu. Through its 3 Te, Cu1 shares edges with 2 Li and 2 Cu, and corners with 1 Li and 4 Cu (Cu–Te–Cu 71 to 110°). Through its 4 Te, Cu2 shares a face with 1 Li, edges with 3 Cu, and corners with 5 Li and 4 Cu (Cu–Te–Cu 71 to 100°). That count leaves out K.", "No moments survive from a start with parallel spins.", "The band gap is indirect, from a point near k = (0.4, 0, −0.26) to Γ. At their nearest, the two edges' k-points lie 0.20 Å⁻¹ apart. The least direct gap lies at Γ. Here k is in the reciprocal axes of the conventional cell."]}, "run_times": {"relaxation_and_ground_state": ["The learned potential PET-MAD, first guess at the structure, which DFT may not use (12 atoms): 13 s on 4 vCPUs (Intel Xeon).", "r²SCAN single point, 3 runs (12 atoms): from 10 s (36 k-points, spin-polarised) to 37 s (192 k-points) on 4 vCPUs, summing to 67 s.", "r²SCAN relaxation (12 atoms, 80 k-points, 5 steps): 23 s on 4 vCPUs (Intel Xeon 6975P-C).", "r²SCAN single point with band energies, 2 runs (12 atoms, 80 k-points): 10 s (bands at 41 k-points) and 39 s (bands at 158 k-points) on 16 vCPUs (Intel Xeon).", "r²SCAN single point with band energies, 2 runs (12 atoms, 80 k-points): 30 s (bands at 10 k-points) and 33 s (bands at 20 k-points) on 4 vCPUs (Intel Xeon).", "r²SCAN single point (12 atoms, 48 k-points): 21 s on 4 vCPUs (Intel Xeon).", "r²SCAN+SOC single point with band energies (12 atoms, 48 k-points, bands at 10 k-points): 21 s on 16 vCPUs (Intel Xeon).", "Together these used 31 vCPU-minutes."]}}